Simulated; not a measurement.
{"formula": "EuSnI4", "space_group": "P2/m", "property": "Mössbauer parameters", "of": {"nucleus": "119Sn"}, "method": {"name": "r²SCAN+rVV10", "program": "dft", "known_error": "In our tests its isomer shifts missed 27 measured ones by 0.12 mm/s on average, and its splittings were typically a quarter off, and too large for tin(II)."}, "notes": ["The parameters are for atoms at rest. Velocities are for the γ ray of 23.87 keV. The splitting has the sign of eQVzz, for the excited level's tabulated quadrupole moment Q of −132 mb (Stone, IAEA, INDC(NDS)-0833, 2021).", "The hyperfine field rests on the calculated magnetic order, leaves out its orbital and dipolar parts, and isn't given as a value. At Sb in Pd₂MnSb it was 15% too large (Phys. Rev. C 13, OSTI 7362589).", "The isomer shift is against CaSnO₃ or SnO₂, from the density at the nucleus by a straight line that is fitted to the measured shifts of 27 sites. How well it ranks similar crystals hasn't been tested.", "Spin–orbit coupling is left out, which can move the gradients at and beside Eu, Sn and I. In our tests it moved some heavy elements' by next to nothing, and Bi's in Bi₂Se₃ by over half.", "The gradients are those of the magnetic state, whose order, uneven filling of the orbitals or slight distortion can give a site a gradient or an asymmetry that the structure's symmetry forbids.", "Where the asymmetry is near 1, the signs and Vzz's axis say little.", "The remaining notes are on the crystal's structure and ground state.", "r²SCAN can make the volume of a compound of divalent Eu 5% too small.", "r²SCAN puts europium's filled 4f states too high, so the real gap may be much wider than r²SCAN's.", "With spin–orbit coupling a gap in r²SCAN+rVV10 is usually too narrow, so it needn't be nearer the real one than the gap without.", "r²SCAN+rVV10 can choose the wrong magnetic order, or give one to a crystal that really has none."], "caution": "The crystal's structure or ground state is in some doubt; see the notes after the results.", "values": {"sites": {"Sn": {"isomer_shift_mm_per_s": 4.05, "quadrupole_splitting_mm_per_s": -0.06, "Vzz_1e21_V_per_m2": 0.62, "asymmetry": 0.83, "Vzz_axis": "at 53° to its shortest bond (to I)", "contact_hyperfine_field_T": null}}}, "structure": {"cell": {"a": 6.978, "b": 4.557, "c": 7.949, "beta": 90.3}, "sites": [["Eu", "1a", 0, 0, 0], ["Sn", "1f", 0, 0.5, 0.5], ["I", "2m", 0.26, 0, 0.337], ["I", "2n", 0.2631, 0.5, 0.8296]], "relaxed_in": "r²SCAN+rVV10", "starting_structure": "a calculated one from the Alexandria database"}, "ground_state": {"method": "r²SCAN+rVV10", "program": "dft", "energy_above_hull_meV_per_atom": 5, "magnetic_order": "ferromagnetic", "kind_of_order_is_decided_in_this_method": false}, "notes_on_the_results": {"notes": ["At Sn the calculation gives a contact hyperfine field of −2.7 T, counted as positive along the crystal's net spin moment.", "By Löwdin's projections, Sn's valence shell holds 1.98 s and 1.66 p electrons, of which the p orbital along the axis of Vzz holds 0.55 electrons, and the two across it 0.55 each on average. These counts move charge from anions to cations, so they compare only between sites with like neighbours, and to about 0.03 electron. In our tests an imbalance of under 0.2 electron followed the gradient poorly. In a few test crystals an s electron was worth about +3.6 mm/s of shift, and a p electron −0.4.", "The remaining notes are on the crystal's structure and ground state.", "The magnetic order is undecided, since the lowest states are too close to rank with confidence."]}, "run_times": {"this_property": ["r²SCAN+rVV10 single point with electric field gradients (6 atoms, 144 k-points, spin-polarised): 30 s on 16 vCPUs (Intel Xeon).", "r²SCAN+rVV10 single point (6 atoms, 144 k-points, spin-polarised): 26 s on 16 vCPUs (AMD EPYC).", "Together these used 15 vCPU-minutes."]}}